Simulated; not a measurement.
{"formula": "In2GaAlTe4", "space_group": "C2", "property": "spin–orbit splittings at the band edges", "method": {"name": "r²SCAN with spin–orbit coupling", "program": "dft", "known_error": "In our tests on 11 semiconductors with no atom heavier than tellurium, r²SCAN's split-off energies were typically 5% under the measured ones (in Carrier and Wei, arXiv:cond-mat/0403409), while its gaps are usually too narrow, and its spin splittings have had only one test against measurement (Sakano et al., arXiv:1205.3005)."}, "notes": ["The bands, and so the gap, were made self-consistent with spin–orbit coupling, with no atom moved.", "Coordinates of k are in the reciprocal axes of the conventional cell.", "The remaining notes are on the crystal's structure and ground state.", "Without spin–orbit coupling, a narrow gap in r²SCAN+rVV10 of a compound of Sb, Te, Hg or Tl can be too wide as well as too narrow."], "values": {"r²SCAN_gap_without_the_coupling_eV": 0.54, "r²SCAN_gap_with_the_coupling_eV": 0.47, "valence_top_at": "near k = (0.06, 1, 0.21)", "conduction_bottom_at": "near k = (0.02, 0.57, −0.28)", "valence_spin_splitting_meV": 94, "conduction_spin_splitting_meV": 72}, "structure": {"cell": {"a": 8.89, "b": 10.439, "c": 7.126, "beta": 128.2}, "sites": [["In", "2a", 0, 0, 0], ["In", "2b", 0, 0.2508, 0.5], ["Ga", "2a", 0, 0.4194, 0], ["Al", "2b", 0, 0.6703, 0.5], ["Te", "4c", 0.2071, 0.5295, 0.429], ["Te", "4c", 0.2175, 0.7795, 0.9253]], "relaxed_in": "r²SCAN+rVV10", "starting_structure": "a calculated one from the Alexandria database"}, "ground_state": {"method": "r²SCAN+rVV10", "program": "dft", "energy_above_hull_meV_per_atom": 118, "magnetic_order": "none"}, "notes_on_the_results": {"notes": ["Without the coupling, neither edge is a threefold level that lies clear of the other bands, so no split-off energy is given.", "Spins at the valence edge: the band's two branches lie 94 meV apart, with their spins roughly along [3 0 2]. The edge is a valley away from the k-points at which time reversal makes them meet, so it has no linear coefficient. Of such points the band comes nearest to the edge at the zone-boundary point k = (0, 1, 0), 182 meV lower, near which its branches part by 2αk, with α of 0.39 eV Å roughly along [3 0 1], 0.16 roughly along [1 0 3], and next to nothing at right angles to both.", "Spins at the conduction edge: the band's two branches lie 72 meV apart. The edge is a valley away from the k-points at which time reversal makes them meet, so it has no linear coefficient. Of such points the band comes nearest to the edge at the zone-boundary point k = (0.5, 0.5, −0.5), 182 meV higher, near which its branches part by 2αk, with α of 0.64 eV Å roughly along [2 0 3], 0.31 roughly along [1 2 −1], and 0.07 at right angles to both."]}, "run_times": {"this_property": ["r²SCAN single point, 2 runs (8 atoms): 9 s (36 k-points) and 22 s (168 k-points) on 4 vCPUs (AMD EPYC).", "r²SCAN single point with band energies (8 atoms, 90 k-points, bands at 148 k-points): 17 s on 16 vCPUs (AMD EPYC).", "r²SCAN single point with band energies, 2 runs (8 atoms, 90 k-points): 26 s (bands at 52 k-points) and 31 s (bands at 67 k-points) on 4 vCPUs (AMD EPYC).", "r²SCAN+SOC single point with band energies (8 atoms, 60 k-points, with a search for the band edges over many further k-points): 36 s on 16 vCPUs (AMD EPYC).", "Together these used 20 vCPU-minutes."]}}